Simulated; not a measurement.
{"molecule": "HfHF", "what": "The cross section and rate for the ionisation of fluorohydridohafnium by electrons, with its polarisability, in the gas", "formula": "HFHf", "about": "Each species is calculated as one molecule in vacuum, in its lowest form found. Molecules are chosen to fill series, and some have never been made.", "series": ["The ions of MHF, in the gas", "The ions of HfFX, in the gas", "The ions of HfHX, in the gas", "The ions of HfHₙF, in the gas", "The ions of HfH₂₋ₙFₙ, in the gas", "The ions of HfHFₙ, in the gas"], "method": {"structure": "The lowest form found of the neutral, a singlet, from starts that the learned potential OrbMol-v2 proposed. It was relaxed in ωB97X-D3(BJ), in PySCF.", "cross_section": "The binary-encounter-Bethe (BEB) model of Kim and Rudd (Phys. Rev. A 50, 3954), a formula with no fitted constant, on the binding and kinetic energies of Hartree–Fock orbitals from PySCF 2.15.1. Those are in def2-TZVP. The level with the largest share (94%) of the orbital that ωB97X-D3(BJ)'s ion lacks is moved to ωB97M-V's vertical ionisation energy, as is any that lies above that, and the others keep Hartree–Fock's energies, which are often too deep. The rates depend strongly on those levels, so they're rougher than the peak. It's the total over all the ions that a collision gives, but leaves out excitation followed by autoionisation. Orbitals of like energies are listed together. Atoms beyond Ne have that basis uncontracted, and SBKJC core potentials, after Huo and Kim (Chem. Phys. Lett. 319, 576). Ionisation from those cores is left out.", "on_G₀W₀'s_levels": "The same sum, on ωB97X-D3(BJ)'s orbitals in that basis, with their binding energies from PySCF's G₀W₀ (density-fitted, by analytic continuation), and with no level moved. Each estimates a band of the photoelectron spectrum, without spin–orbit coupling, though beyond about 20 eV a real band often breaks up into satellites. Levels that DFT puts deeper than 40 eV only keep DFT's energies, and are marked so. A level's make-up is Löwdin's, in the free atoms' orbitals. Each spin has levels of its own, which only roughly stand for the ion's multiplets.", "dipole_and_polarisability": "ωB97M-V without its VV10 term, in PySCF, with all electrons in x2c-TZVPPall and diffuse functions. The polarisability is the electronic part alone, from the dipole in small static fields."}, "checks_against_measurements": ["On 1 measured peak cross section of a transition metal's compound, BEB on Hartree–Fock's levels is off by 0.30 Å² (2.0%), but that is too few to judge. BEB on G₀W₀'s levels is off by 9.7%.", "The rates, and the cross sections away from the peak, aren't checked.", "On 23 measured first photoelectron bands of transition metals' compounds (mostly closed shells), G₀W₀ is off by a mean of 0.25 eV (2.6%) and at most 0.7 eV, which passes the limit of 5% that was set beforehand. Their deeper levels aren't checked.", "On 16 measured polarisabilities (of hydrides, halides, three metallocenes and OsO4), ωB97M-V is off by a mean of 0.31 Å³ (3.6%), which passes the limit of 6% that was set beforehand, as do its trends. It had no case like this one, so this counts as unchecked."], "doubts": ["Some of these results are doubtful; see the notes after them."], "vertical_ionisation_energy_eV": {"ωB97M-V": 7.45, "PBE0-D3(BJ)": 7.39, "r²SCAN-D4": 7.41, "B2GP-PLYP-D3(BJ)": 7.33, "CCSD(T)": 7.47}, "Hartree–Fock_orbitals_[binding_eV,kinetic_eV,electrons]": [[7.8, 20.3, 2, "moved to the ionisation energy"], [11.9, 17.1, 2], [17.2, 79.2, 4], [17.9, 82.8, 2], [40.8, 99.3, 2], [45.6, 44.0, 4], [46.9, 50.8, 2], [82.5, 33.2, 2], [714.8, 1013.4, 2]], "BEB_cross_section_Å²": {"8 eV": 0.191, "10 eV": 0.902, "12 eV": 1.52, "15 eV": 2.55, "20 eV": 3.87, "30 eV": 5.46, "50 eV": 6.38, "70 eV": 6.49, "100 eV": 6.2, "200 eV": 4.91, "500 eV": 2.93, "1000 eV": 1.79}, "its_peak": {"eV": 64, "Å²": 6.5}, "BEB_rate_coefficient_for_Maxwellian_electrons_m³_per_s": {"kT = 2 eV": {"value": 8.9e-16, "with_the_methods'_highest_and_lowest_ionisation_energies": [8.8e-16, 9.7e-16]}, "kT = 3 eV": {"value": 4.3e-15, "with_the_methods'_highest_and_lowest_ionisation_energies": [4.3e-15, 4.6e-15]}, "kT = 5 eV": {"value": 1.8e-14, "with_the_methods'_highest_and_lowest_ionisation_energies": [1.8e-14, 1.8e-14]}, "kT = 10 eV": {"value": 6.4e-14, "with_the_methods'_highest_and_lowest_ionisation_energies": [6.3e-14, 6.5e-14]}}, "on_G₀W₀'s_levels": {"G₀W₀_levels_[binding_eV,kinetic_eV,electrons,make-up]": [[7.3, 20.5, 2, "50% Hf 6s, 39% Hf 5d"], [11.3, 18.4, 2, "62% H 1s"], [15.2, 79.5, 4, "92% F 2p"], [15.7, 83.2, 2, "89% F 2p"], [35.4, 106.6, 2, "86% F 2s"], [42.1, 44.3, 6, "96% Hf 5p", "DFT's"], [74.4, 33.7, 2, "99% Hf 5s", "DFT's"], [673.5, 1012.9, 2, "100% F 1s", "DFT's"]], "BEB_cross_section_Å²": {"8 eV": 0.254, "10 eV": 0.99, "12 eV": 1.69, "15 eV": 2.77, "20 eV": 4.34, "30 eV": 6.04, "50 eV": 7.06, "70 eV": 7.17, "100 eV": 6.84, "200 eV": 5.41, "500 eV": 3.22, "1000 eV": 1.97}, "its_peak": {"eV": 64, "Å²": 7.19}, "BEB_rate_coefficient_for_Maxwellian_electrons_m³_per_s": {"kT = 2 eV": 1e-15, "kT = 3 eV": 4.8e-15, "kT = 5 eV": 2e-14, "kT = 10 eV": 7.1e-14}, "agreement": "Its first level, at 7.30 eV, is 2% below ωB97M-V's vertical ionisation energy without its spin–orbit shift. Its peak is 11% above that on Hartree–Fock's levels, and its rate at kT = 3 eV is 11% above theirs."}, "in_ωB97M-V": {"dipole_moment_D": 1.41, "mean_polarisability_Å³": 10.6}, "atoms_in_ωB97X-D3(BJ)_Å": "Hf 0.000 0.000 0.000; H -0.386 -1.803 0.104; F 1.503 0.762 0.855", "notes_on_the_results": {"doubts": ["In ωB97M-V, HfHF is a mixture of spins (⟨S²⟩ is 0.15, against 0.00 for a pure singlet), and no energy is corrected for that."]}, "run_times": ["ωB97X-D3(BJ) relaxations of a neutral species, with its vibrations, and its single points in four functionals and with spin–orbit coupling, and its ions at that structure, its Hartree–Fock orbitals and its dipole in small fields, in PySCF (3 atoms): 353 s on 4 vCPUs (AMD EPYC).", "ωB97X-D3(BJ) single points of a neutral and its cation, with the neutral's Hartree–Fock orbitals and G0W0 levels, in PySCF (3 atoms): 14 s on 4 vCPUs (AMD EPYC)."]}